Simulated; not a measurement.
{"material": "amorphous SiO₂/largely crystalline HfO₂ with an oxide layer of 50% Po and 50% Zr", "family": "dipole layers between amorphous silica and largely crystalline hafnia", "design": {"dopant": "Zr", "codopant": "Po", "share": 50}, "added_cations_1e14_per_cm2": {"Po": 3.63, "Zr": 3.63}, "method": "Learned potentials made this structure. NEP89 quenched the two films, and PET-MAD relaxed them, and then, with every mass set to 25 u, melted the middle of the stack at 5000 K, held it at 3200 K for 4.5 ps, cooled it to 1400 K in 9 ps and then to 100 K, and relaxed it. r²SCAN at 500 eV (PAW, Γ point, dipole correction) then relaxed it for up to 12 steps, towards 0.12 eV/Å. Atoms tagged 0 stayed where the potentials put them, and those tagged 2 moved as one body. The undoped stacks' and crystalline oxides' values were calculated beforehand in the DFT code, with the same PAW files. A threshold shift is the vacuum step of a blank, which is the same stack with a layer of HfO₂, less this stack's.", "check_against_measurements": "This method missed its check: for six elements, differences between mean shifts were 0.32 V off, where 0.25 was allowed and predicting no change gives 0.44. That supports a large change's direction, and not its size. The other quantities are unchecked. No measured shift was compared for Po. No measured shift was compared for Zr.", "limits": "There is no silicon channel, gate metal or fixed charge, and the layer was put at the interface by hand. The potentials have no explicit long-range electrostatics. PET-MAD's energies favour large dipoles more than r²SCAN's do, so it probably exaggerates differences between layers. The slab's free faces can set its gap. The melt's height is fixed by an assumed volume for each oxide, which the added thickness mostly repeats.", "note": "This is one small glass. Its step scatters from glass to glass by 0.6 to 1.2 V, depending on the layer, so only the mean of many is a prediction. A state's shares are as the DFT code divides it among the atoms, and another division would give other shares.", "zero_of_the_shifts": "The blank only adds HfO₂ to HfO₂, which should shift nothing, yet its vacuum step lies 0.26 ± 0.05 V from that of the stack with no layer, for an unknown cause. So the zero of these shifts is unsure by about that much, and those from the blank were mostly more negative than the measured ones.", "threshold_shift_of_all_cells_V": {"mean": -0.656, "standard_error": 0.065, "cells": 125, "mean_from_the_stack_with_no_layer": -0.385}, "r2SCAN": {"vacuum_step_hafnia_less_silica_eV": -0.421, "slab_gap_eV": 2.774, "highest_filled_state_shares": {"O": 0.94, "Si": 0.0, "Hf": 0.05, "Po": 0.0, "Zr": 0.0}, "lowest_empty_state_shares": {"O": 0.45, "Si": 0.0, "Hf": 0.02, "Po": 0.44, "Zr": 0.08}, "threshold_shift_V": -1.104, "largest_force_left_eV_per_angstrom": 0.117, "dopants": {"Po": {"effective_coordination_number": 3.2, "oxygen_bond_angstrom": 2.047, "share_of_its_oxygens_on_Si": 0.42, "share_of_its_oxygens_on_Hf": 0.33}, "Zr": {"effective_coordination_number": 4.76, "oxygen_bond_angstrom": 2.053, "share_of_its_oxygens_on_Si": 0.24, "share_of_its_oxygens_on_Hf": 0.59}}, "Si_O_Si_bridges": 40, "oxygens_on_one_Si": 16, "O_O_bonds": 0}, "structure_from_the_learned_potentials": {"cell_angstrom": [10.5, 10.5, 29.0], "elements": "O Si Si O O O Si O O O O Si O Si Si O Si Si O O O Si Si O O O O O O O O O Si O O O Si Si O O O Si O O O O Si O Si O Si O O O O Si O O Si Si O O Si Si O O Si O Si O O O Hf O O Hf O O Hf O O O Hf Hf Hf O O Hf O O Hf O O Hf O O O Hf O O O O O O Hf Hf O O O O O O O O O O O Hf Hf O O O O O O Hf Hf O O Hf O O Hf Hf Hf O O O O Hf O Hf Hf Hf Po O O O Zr O Zr O Zr O O O O O Po O Po O O Zr Po O O O", "tags": "110111100111101011111011101101111001010000000011000001100111110010010000122122112221122122111222111111122111211212221221112122122211222221111221111111111111111111111111", "positions_angstrom": [[1.53, 2.616, 9.461], [1.587, 7.867, 9.114], [0.545, 3.571, 8.653], [0.743, 2.166, 11.906], [10.284, 4.526, 9.74], [8.699, 2.832, 12.454], [4.24, 1.157, 11.676], [4.433, 6.752, 5.066], [5.133, 9.379, 5.562], [9.548, 9.389, 10.485], [4.821, 5.457, 9.242], [9.992, 6.042, 10.231], [0.744, 7.766, 17.564], [8.955, 9.348, 6.703], [4.343, 8.605, 13.643], [5.259, 4.156, 5.122], [0.115, 7.633, 19.056], [9.819, 9.425, 12.113], [2.288, 0.544, 17.871], [5.135, 0.865, 10.346], [1.877, 4.503, 11.354], [8.358, 6.497, 7.956], [2.322, 9.138, 11.799], [5.822, 4.133, 12.662], [3.39, 2.454, 11.245], [4.256, 7.725, 7.503], [8.5, 6.455, 9.612], [9.144, 6.959, 18.926], [6.817, 6.023, 7.88], [5.167, 7.561, 14.567], [9.395, 0.403, 12.585], [10.451, 6.388, 11.735], [5.778, 10.378, 9.269], [9.848, 2.943, 7.679], [9.446, 10.3, 7.917], [3.214, 7.992, 12.584], [4.066, 5.213, 5.5], [1.891, 2.905, 11.029], [5.896, 3.523, 7.532], [5.955, 1.586, 5.607], [10.474, 4.151, 5.389], [6.244, 3.152, 5.986], [1.408, 8.662, 7.74], [2.59, 8.597, 5.499], [10.284, 9.016, 5.777], [8.441, 7.936, 7.276], [6.632, 4.992, 11.571], [9.407, 1.459, 10.157], [6.064, 0.06, 6.22], [7.864, 3.404, 5.8], [1.165, 8.214, 6.206], [2.559, 4.74, 5.052], [1.379, 4.453, 7.556], [7.386, 10.43, 9.482], [0.866, 9.198, 12.481], [1.242, 4.994, 6.004], [0.971, 6.608, 6.035], [2.591, 6.618, 9.162], [9.669, 1.776, 11.752], [8.995, 0.051, 9.46], [5.407, 8.829, 9.72], [6.806, 4.304, 10.054], [9.262, 3.897, 6.464], [3.867, 6.323, 8.293], [2.078, 8.882, 10.238], [5.434, 0.229, 7.72], [4.122, 8.143, 5.905], [0.202, 7.124, 9.272], [6.134, 4.733, 8.594], [9.126, 5.378, 7.106], [7.634, 10.082, 6.063], [3.843, 5.244, 7.099], [4.032, 0.075, 16.432], [5.58, 7.609, 22.131], [5.579, 10.332, 21.938], [3.651, 3.704, 17.214], [9.08, 7.608, 22.13], [7.332, 5.123, 23.892], [9.429, 6.466, 13.528], [0.193, 4.067, 19.552], [9.082, 10.332, 21.938], [0.329, 2.682, 23.942], [9.08, 3.83, 23.519], [9.115, 0.137, 19.827], [6.561, 5.029, 16.549], [3.829, 5.123, 23.892], [9.078, 2.358, 22.13], [3.746, 7.324, 18.536], [3.829, 7.931, 23.944], [7.329, 2.681, 23.948], [8.823, 4.82, 19.653], [5.965, 10.215, 15.578], [6.987, 7.3, 16.644], [9.081, 9.079, 23.521], [0.33, 7.931, 23.944], [0.33, 10.374, 23.895], [8.488, 9.866, 16.099], [2.015, 4.854, 19.773], [3.821, 6.127, 20.3], [0.398, 1.073, 20.313], [7.312, 0.994, 20.332], [7.158, 6.249, 20.289], [5.65, 3.632, 17.84], [0.329, 5.124, 23.892], [2.08, 3.829, 23.519], [5.544, 4.606, 19.738], [7.276, 3.697, 20.102], [5.335, 0.462, 17.912], [7.33, 10.372, 23.895], [3.873, 0.727, 20.303], [3.51, 9.633, 14.573], [9.081, 5.083, 21.935], [3.338, 8.524, 16.87], [2.08, 10.332, 21.938], [5.58, 5.083, 21.936], [5.58, 2.358, 22.132], [1.725, 3.058, 16.855], [5.58, 3.83, 23.519], [7.329, 6.494, 22.419], [3.629, 3.624, 19.394], [8.076, 4.861, 17.79], [0.78, 6.598, 20.141], [2.08, 2.357, 22.13], [5.537, 6.079, 18.212], [3.83, 2.682, 23.945], [3.829, 1.243, 22.42], [5.69, 10.374, 19.749], [7.33, 7.931, 23.946], [2.079, 5.083, 21.936], [2.08, 9.079, 23.52], [8.853, 8.358, 12.862], [2.71, 5.568, 17.945], [0.329, 6.493, 22.418], [5.581, 9.079, 23.521], [0.328, 1.243, 22.419], [2.079, 7.609, 22.128], [3.83, 10.373, 23.896], [7.705, 9.381, 19.054], [5.375, 8.438, 19.243], [2.075, 10.401, 19.806], [2.687, 8.594, 19.57], [7.329, 1.243, 22.421], [3.829, 6.494, 22.418], [7.147, 7.491, 18.696], [1.924, 5.266, 13.226], [8.026, 5.548, 12.207], [0.022, 4.624, 13.82], [9.341, 2.155, 15.618], [4.889, 3.148, 14.184], [9.385, 1.142, 18.032], [1.477, 8.49, 15.889], [5.601, 9.178, 12.655], [8.666, 3.576, 14.293], [2.926, 3.673, 13.841], [4.632, 4.697, 15.726], [5.707, 6.413, 11.451], [0.05, 9.157, 19.634], [6.845, 3.231, 15.211], [7.716, 1.14, 16.658], [8.204, 5.495, 14.894], [6.676, 8.137, 11.202], [0.989, 10.37, 15.695], [4.088, 2.021, 15.896], [0.683, 1.454, 16.875], [7.052, 8.577, 15.06], [4.994, 1.485, 13.044], [3.135, 10.499, 11.89], [0.507, 7.256, 14.591]]}, "structure_after_r2SCAN": {"cell_angstrom": [10.5, 10.5, 29.0], "elements": "O Si Si O O O Si O O O O Si O Si Si O Si Si O O O Si Si O O O O O O O O O Si O O O Si Si O O O Si O O O O Si O Si O Si O O O O Si O O Si Si O O Si Si O O Si O Si O O O Hf O O Hf O O Hf O O O Hf Hf Hf O O Hf O O Hf O O Hf O O O Hf O O O O O O Hf Hf O O O O O O O O O O O Hf Hf O O O O O O Hf Hf O O Hf O O Hf Hf Hf O O O O Hf O Hf Hf Hf Po O O O Zr O Zr O Zr O O O O O Po O Po O O Zr Po O O O", "tags": "110111100111101011111011101101111001010000000011000001100111110010010000122122112221122122111222111111122111211212221221112122122211222221111221111111111111111111111111", "positions_angstrom": [[1.528, 2.581, 9.418], [1.54, 7.817, 9.086], [0.545, 3.571, 8.653], [0.793, 2.051, 11.862], [10.258, 4.479, 9.757], [8.777, 2.789, 12.423], [4.276, 1.054, 11.626], [4.433, 6.752, 5.066], [5.133, 9.379, 5.562], [9.569, 9.321, 10.486], [4.83, 5.465, 9.245], [9.981, 6.012, 10.205], [0.941, 7.58, 17.395], [8.955, 9.348, 6.703], [4.363, 8.452, 13.54], [5.259, 4.156, 5.122], [0.295, 7.435, 18.878], [9.851, 9.369, 12.12], [2.466, 0.402, 17.748], [5.177, 0.772, 10.31], [1.941, 4.41, 11.317], [8.358, 6.497, 7.956], [2.318, 9.057, 11.774], [5.992, 4.042, 12.619], [3.416, 2.335, 11.178], [4.256, 7.725, 7.503], [8.488, 6.479, 9.614], [9.314, 6.78, 18.736], [6.817, 6.023, 7.88], [5.188, 7.381, 14.42], [9.386, 0.343, 12.564], [10.578, 6.425, 11.638], [5.8, 10.284, 9.237], [9.848, 2.943, 7.679], [9.446, 10.3, 7.917], [3.225, 7.868, 12.466], [4.066, 5.213, 5.5], [1.925, 2.817, 10.983], [5.896, 3.523, 7.532], [5.955, 1.586, 5.607], [10.474, 4.151, 5.389], [6.244, 3.152, 5.986], [1.408, 8.662, 7.74], [2.59, 8.597, 5.499], [10.284, 9.016, 5.777], [8.441, 7.936, 7.276], [6.774, 4.926, 11.534], [9.406, 1.4, 10.143], [6.064, 0.06, 6.22], [7.864, 3.404, 5.8], [1.165, 8.214, 6.206], [2.559, 4.74, 5.052], [1.379, 4.453, 7.556], [7.406, 10.306, 9.471], [0.897, 9.195, 12.522], [1.242, 4.994, 6.004], [0.971, 6.608, 6.035], [2.601, 6.619, 9.172], [9.71, 1.702, 11.728], [9.009, -0.013, 9.463], [5.436, 8.734, 9.679], [6.856, 4.265, 10.003], [9.262, 3.897, 6.464], [3.867, 6.323, 8.293], [1.945, 8.835, 10.236], [5.434, 0.229, 7.72], [4.122, 8.143, 5.905], [0.181, 7.002, 9.123], [6.134, 4.733, 8.594], [9.126, 5.378, 7.106], [7.634, 10.082, 6.063], [3.843, 5.244, 7.099], [4.18, -0.058, 16.364], [5.758, 7.395, 21.983], [5.757, 10.118, 21.79], [3.793, 3.557, 17.107], [9.258, 7.394, 21.982], [7.51, 4.908, 23.744], [9.609, 6.379, 13.443], [0.368, 3.853, 19.383], [9.26, 10.118, 21.79], [0.507, 2.468, 23.794], [9.258, 3.615, 23.371], [9.29, -0.08, 19.701], [6.718, 4.866, 16.458], [4.007, 4.909, 23.744], [9.256, 2.144, 21.982], [3.918, 7.15, 18.42], [4.007, 7.717, 23.796], [7.507, 2.467, 23.8], [9.002, 4.639, 19.485], [5.992, 10.015, 15.427], [7.122, 7.159, 16.512], [9.259, 8.864, 23.373], [0.508, 7.717, 23.796], [0.508, 10.159, 23.747], [8.564, 9.748, 15.811], [2.169, 4.658, 19.648], [4.003, 5.932, 20.152], [0.566, 0.873, 20.143], [7.49, 0.791, 20.185], [7.343, 6.053, 20.131], [5.81, 3.477, 17.709], [0.507, 4.909, 23.744], [2.258, 3.614, 23.371], [5.722, 4.433, 19.623], [7.462, 3.519, 19.922], [5.518, 0.328, 17.788], [7.508, 10.157, 23.747], [4.047, 0.53, 20.15], [3.484, 9.433, 14.485], [9.259, 4.868, 21.787], [3.529, 8.408, 16.786], [2.258, 10.117, 21.79], [5.758, 4.869, 21.788], [5.758, 2.144, 21.984], [1.869, 2.923, 16.711], [5.758, 3.615, 23.371], [7.507, 6.28, 22.271], [3.774, 3.433, 19.246], [8.295, 4.641, 17.591], [0.946, 6.393, 19.967], [2.258, 2.143, 21.982], [5.728, 5.909, 18.085], [4.008, 2.468, 23.797], [4.007, 1.028, 22.272], [5.864, 10.196, 19.621], [7.508, 7.716, 23.798], [2.257, 4.868, 21.788], [2.258, 8.864, 23.372], [8.907, 8.275, 12.856], [2.884, 5.398, 17.808], [0.507, 6.279, 22.27], [5.759, 8.865, 23.373], [0.506, 1.029, 22.271], [2.257, 7.395, 21.98], [4.008, 10.158, 23.748], [7.876, 9.233, 18.81], [5.549, 8.262, 19.124], [2.246, 10.207, 19.68], [2.832, 8.396, 19.432], [7.507, 1.029, 22.273], [4.007, 6.28, 22.27], [7.319, 7.334, 18.559], [2.097, 5.112, 13.191], [8.206, 5.489, 12.061], [0.19, 4.534, 13.716], [9.514, 2.026, 15.549], [5.05, 3.012, 14.121], [9.502, 0.952, 17.906], [1.679, 8.394, 15.745], [5.619, 9.054, 12.57], [8.845, 3.476, 14.276], [3.058, 3.508, 13.75], [4.781, 4.555, 15.601], [5.833, 6.337, 11.448], [0.214, 8.952, 19.467], [7.016, 3.072, 15.123], [7.896, 0.972, 16.543], [8.353, 5.408, 14.756], [6.708, 8.067, 11.134], [1.065, 10.24, 15.628], [4.251, 1.878, 15.782], [0.827, 1.327, 16.81], [7.069, 8.408, 14.928], [5.08, 1.36, 12.961], [3.188, 10.383, 11.832], [0.71, 7.136, 14.461]]}, "run_times": ["melt and quench of 2 cells with the learned potential PET-MAD, 64 runs (168 atoms): 2,238 to 5,325 s each on 4 vCPUs (AMD EPYC, Intel Xeon).", "r²SCAN relaxation, 127 runs (168 atoms): 553 to 5,381 s each on 16 vCPUs (AMD EPYC, Intel Xeon).", "HSE06 single point, 4 runs (168 atoms): 785 to 1,457 s each on 16 vCPUs (AMD EPYC, Intel Xeon)."]}